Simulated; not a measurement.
{"material": "P6₃/mmc Tb(10-11) on P6/mmm VB₂(10-11)", "family": "joints between two conductors", "design": {"substrate": "VB2", "film": "Tb", "fit": 1}, "method": "One abrupt interface between two stoichiometric slabs in vacuum, at 0 K, with the film strained to the substrate. Each crystal was relaxed beforehand in r²SCAN+rVV10 in VASP. The learned potential PET-MAD ranked its faces and endings, and with D3 chose the arrangement, and but for a ferromagnet set the film's thinning and inner displacements and each slab's far face, which DFT holds as they are. r²SCAN+rVV10 in our DFT code (PAW, 480 eV, dipole correction) relaxed up to 6 Å on each side of the interface, and the same atoms of each slab alone, for up to three pairs of endings. The values are those of the pair with the highest work of separation less what its two cuts cost in the potential.", "check_against_measurements": {"summary": "The works were compared with published values for 30 pairs. The 6 pairs of solid elements, whose values rest on estimated surface energies, were 0.27 J/m² off (root mean square), but the 24 of a metal on a carbide, nitride or boride, mostly measured as liquid drops and then raised by 28% (the median by which the solid metals' calculated surface energies exceed their liquids' measured surface tensions), were 1.3 J/m² too high on average, and their differences hardly beat predicting none (1.15 against 1.26 J/m²). The work functions of 41 faces, nearly all of elements, were 0.31 eV off, and 0.11 eV too low on average. Works between other compounds, and the distance, are unchecked. About a fifth of the library was added after this comparison: most of its magnets, ordered alloys and semimetals, every crystal of over 24 atoms, and those with Pr, Nd or a noble gas.", "properties": {"work of separation": {"bar": "missed, with an error in a change of 1.18 J/m², against a bar of 0.45 and 1.44 for predicting no change", "least_change_taken_as_resolved": "1.45 J/m²"}, "contact potential": {"bar": "missed, with an error in a change of 0.41 eV, against a bar of 0.30 and 0.82 for predicting no change", "least_change_taken_as_resolved": "0.45 eV"}}}, "known_limit": "Where our DFT code holds a lanthanide's 4f shell in the core, it uses pslibrary's PAW files with an added f projector. That projector was set by agreement with VASP, so a repeat in VASP isn't wholly independent.", "warnings": ["The 4f electrons of Tb are held in the core, as for a trivalent atom.", "Nothing tests whether the two crystals would react, or whether this interface could be grown. Other faces, endings or oxygen contents can give very different values."], "caution": "Some of these results are doubtful; see the notes after them.", "substrate": {"formula": "VB2", "space_group": "P6/mmm", "lattice_lengths_A": [2.986, 2.986, 3.008], "face": "(10-11)", "cells_in_the_ending": 1, "outer_planes_before_relaxing": "B, V at 0.3 Å, B at 0.7 Å, B at 2.0 Å", "bare_work_function_eV": 4.73}, "film": {"formula": "Tb", "space_group": "P6_3/mmc", "lattice_lengths_A": [3.636, 3.636, 5.632], "face": "(10-11)", "cells_in_the_ending": 1, "outer_planes_before_relaxing": "Tb, Tb at 0.5 Å, Tb at 2.7 Å", "bare_work_function_eV": 3.23}, "fit": "3 cells of Tb(10-11) on 6 of VB₂(10-11), with [01-1-1] along [1-543], in 71.1 Å² and 138 atoms; the film is strained by +2.5% and −1.5% in the plane and −0.3% along its normal", "values": {"work_of_separation_J_per_m2": 3.36, "shortest_distance_across_A": 2.53, "contact_potential_eV": -1.5}, "standard_errors": {}, "definitions": {"work_of_separation_J_per_m2": "The energy to part the interface into two relaxed slabs, with the film still strained.", "shortest_distance_across_A": "The shortest distance between an atom of the substrate and one of the film.", "contact_potential_eV": "The film's work function less the substrate's, on the bare faces that join."}, "search": ["the learned potential PET-MAD, with D3's dispersion, relaxed 32 placings, and has a work of separation of 3.49 J/m² for this one", "VB₂ ends, before relaxing and in one cell of its face, in B, V at 0.3 Å, B at 0.7 Å, B at 2.0 Å", "Tb ends, before relaxing and in one cell of its face, in Tb, Tb at 0.5 Å, Tb at 2.7 Å", "the potential has no spin, and was given Y in place of Tb"], "other_endings": [], "bonding": "shortest distance across 2.53 Å (Tb–B, the film's atom first); contacts within 1.17 times their covalent radii and 0.7 Å of both atoms' shortest: Tb–B 28.1 per nm² at 2.53–3.09 Å, Tb–V 11.3 per nm² at 2.84–3.26 Å", "structure": {"cell_A": [[-7.464, 3.967, 0.0], [-2.986, -7.933, 0.0], [0.0, 0.0, 38.4]], "symbols": "B V B B V B B V B B V B B V B B V B B V B B V B B V B B V B B V B B V B B V B B V B B V B B V B B V B B V B B V B B V B B V B B V B B V B B V B B V B B V B B V B B V B B V B B V B B V B B V B B V B B V B B V B B V B Tb Tb Tb Tb Tb Tb Tb Tb Tb Tb Tb Tb Tb Tb Tb Tb Tb Tb Tb Tb Tb Tb Tb Tb Tb Tb Tb Tb Tb Tb", "substrate_atoms": 108, "positions_from_the_learned_potential_A": [[-7.46, -2.75, 7.31], [-7.46, -0.4, 7.73], [-5.97, -2.12, 7.73], [-5.97, -1.06, 9.23], [-7.46, -2.76, 9.6], [-7.46, -0.5, 9.89], [-5.97, -3.34, 11.21], [-5.97, -1.09, 11.53], [-7.46, -2.79, 11.85], [-7.46, -1.67, 13.16], [-5.97, -3.37, 13.47], [-5.97, -1.11, 13.81], [-7.47, -3.96, 15.1], [-7.47, -1.69, 15.43], [-5.97, -3.39, 15.75], [-5.98, -2.29, 17.14], [-7.45, -4.01, 17.27], [-7.49, -1.7, 17.78], [-4.48, -2.75, 7.31], [-4.48, -0.4, 7.73], [-2.99, -2.12, 7.73], [-2.99, -1.06, 9.23], [-4.48, -2.76, 9.6], [-4.48, -0.5, 9.89], [-2.99, -3.34, 11.21], [-2.99, -1.09, 11.53], [-4.48, -2.79, 11.85], [-4.48, -1.67, 13.16], [-2.98, -3.37, 13.47], [-2.99, -1.11, 13.8], [-4.48, -3.96, 15.11], [-4.48, -1.69, 15.42], [-2.98, -3.39, 15.76], [-2.98, -2.29, 17.16], [-4.47, -3.98, 17.28], [-4.48, -1.7, 17.71], [-5.97, 1.21, 7.31], [-8.96, -4.37, 7.73], [-4.48, 1.85, 7.73], [-7.46, -5.03, 9.23], [-5.97, 1.21, 9.6], [-8.96, -4.46, 9.89], [-4.48, 0.62, 11.21], [-7.46, -5.06, 11.53], [-5.97, 1.17, 11.85], [-5.97, 2.3, 13.16], [-4.48, 0.6, 13.47], [-7.46, -5.08, 13.8], [-5.97, 0.01, 15.11], [-5.97, 2.27, 15.44], [-4.48, 0.59, 15.76], [-4.47, 1.67, 17.18], [-5.94, -0.05, 17.3], [-5.97, 2.25, 17.89], [-1.49, -2.75, 7.31], [-1.49, -0.4, 7.73], [-7.46, 1.85, 7.73], [-7.46, 2.91, 9.23], [-1.49, -2.76, 9.6], [-1.49, -0.5, 9.89], [-7.46, 0.62, 11.21], [-7.46, 2.88, 11.53], [-1.49, -2.79, 11.85], [-1.49, -1.67, 13.16], [-7.47, 0.59, 13.48], [-7.46, 2.85, 13.8], [-8.95, 0.0, 15.12], [-1.49, -1.7, 15.41], [-7.46, 0.56, 15.78], [-7.44, 1.65, 17.17], [-1.53, -4.01, 17.3], [-1.46, -1.71, 17.71], [-2.98, 1.21, 7.31], [-5.97, -4.37, 7.73], [-4.48, -6.08, 7.73], [-4.48, -5.03, 9.23], [-2.98, 1.21, 9.6], [-5.97, -4.46, 9.89], [-1.49, 0.62, 11.21], [-4.48, -5.06, 11.53], [-2.99, 1.17, 11.85], [-5.97, -5.64, 13.16], [-1.49, 0.6, 13.47], [-4.48, -5.08, 13.8], [-2.99, 0.02, 15.09], [-5.97, -5.65, 15.4], [-1.5, 0.59, 15.74], [-4.47, -6.28, 17.21], [-2.98, -0.02, 17.23], [-5.95, -5.63, 17.66], [-2.98, -6.72, 7.31], [-2.99, -4.37, 7.73], [-8.96, -2.12, 7.73], [-8.96, -1.06, 9.23], [-2.98, -6.73, 9.6], [-2.99, -4.46, 9.89], [-8.96, -3.34, 11.21], [-8.96, -1.09, 11.53], [-2.99, -6.76, 11.85], [-2.99, -5.64, 13.16], [-8.96, -3.37, 13.47], [-8.96, -1.11, 13.81], [-2.99, -7.93, 15.09], [-2.98, -5.66, 15.43], [-8.96, -3.4, 15.76], [-8.96, -2.32, 17.17], [-0.05, -0.06, 17.23], [-2.98, -5.7, 17.75], [-5.62, 0.86, 31.09], [-4.41, -2.37, 30.61], [-6.84, -1.18, 28.49], [-5.63, -4.4, 27.98], [-4.57, -1.93, 25.68], [-7.34, 0.14, 25.2], [-5.81, -4.02, 22.91], [-5.08, -0.56, 22.52], [-7.47, 0.86, 19.76], [-6.05, -2.5, 19.72], [-9.11, -0.46, 31.09], [-7.89, -3.69, 30.61], [-2.86, -6.47, 28.49], [-6.13, 2.21, 27.98], [-8.06, -3.25, 25.68], [-3.36, -5.15, 25.2], [-6.28, 2.64, 22.88], [-8.52, -1.83, 22.54], [-3.58, -4.82, 20.15], [-9.23, -3.51, 19.62], [-5.13, -5.75, 31.09], [-0.93, -1.05, 30.61], [-3.36, 0.14, 28.49], [-2.15, -3.08, 27.98], [-1.09, -0.61, 25.68], [-3.86, 1.46, 25.2], [-2.32, -2.67, 22.95], [-1.57, 0.68, 22.45], [-4.14, 1.75, 19.85], [-2.88, -1.54, 19.77]], "relaxed_positions_A": [[-7.46, -2.75, 7.31], [-7.46, -0.4, 7.73], [-5.97, -2.12, 7.73], [-5.97, -1.06, 9.23], [-7.46, -2.76, 9.6], [-7.46, -0.5, 9.89], [-5.97, -3.34, 11.21], [-5.97, -1.09, 11.53], [-7.46, -2.79, 11.85], [-7.46, -1.67, 13.16], [-5.98, -3.36, 13.48], [-5.97, -1.11, 13.82], [-7.46, -3.96, 15.12], [-7.46, -1.69, 15.46], [-5.97, -3.38, 15.77], [-5.98, -2.28, 17.17], [-7.44, -4.0, 17.29], [-7.48, -1.7, 17.83], [-4.48, -2.75, 7.31], [-4.48, -0.4, 7.73], [-2.99, -2.12, 7.73], [-2.99, -1.06, 9.23], [-4.48, -2.76, 9.6], [-4.48, -0.5, 9.89], [-2.99, -3.34, 11.21], [-2.99, -1.09, 11.53], [-4.48, -2.79, 11.85], [-4.48, -1.67, 13.16], [-2.98, -3.36, 13.48], [-2.98, -1.1, 13.81], [-4.48, -3.94, 15.12], [-4.47, -1.67, 15.44], [-2.98, -3.37, 15.76], [-2.98, -2.28, 17.16], [-4.45, -3.96, 17.28], [-4.47, -1.69, 17.72], [-5.97, 1.21, 7.31], [-8.96, -4.37, 7.73], [-4.48, 1.85, 7.73], [-7.46, -5.03, 9.23], [-5.97, 1.21, 9.6], [-8.96, -4.46, 9.89], [-4.48, 0.62, 11.21], [-7.46, -5.06, 11.53], [-5.97, 1.17, 11.85], [-5.97, 2.3, 13.16], [-4.48, 0.6, 13.48], [-7.47, -5.08, 13.82], [-5.96, 0.02, 15.13], [-5.97, 2.28, 15.47], [-4.48, 0.6, 15.8], [-4.47, 1.68, 17.23], [-5.95, -0.04, 17.31], [-5.98, 2.26, 17.89], [-1.49, -2.75, 7.31], [-1.49, -0.4, 7.73], [-7.46, 1.85, 7.73], [-7.46, 2.91, 9.23], [-1.49, -2.76, 9.6], [-1.49, -0.5, 9.89], [-7.46, 0.62, 11.21], [-7.46, 2.88, 11.53], [-1.49, -2.79, 11.85], [-1.49, -1.67, 13.16], [-7.46, 0.6, 13.48], [-7.46, 2.85, 13.81], [-8.95, 0.01, 15.12], [-1.5, -1.69, 15.44], [-7.46, 0.57, 15.79], [-7.44, 1.66, 17.21], [-1.53, -4.01, 17.29], [-1.47, -1.72, 17.73], [-2.98, 1.21, 7.31], [-5.97, -4.37, 7.73], [-4.48, -6.08, 7.73], [-4.48, -5.03, 9.23], [-2.98, 1.21, 9.6], [-5.97, -4.46, 9.89], [-1.49, 0.62, 11.21], [-4.48, -5.06, 11.53], [-2.99, 1.17, 11.85], [-5.97, -5.64, 13.16], [-1.49, 0.6, 13.48], [-4.48, -5.07, 13.81], [-2.98, 0.03, 15.12], [-5.97, -5.64, 15.45], [-1.49, 0.6, 15.77], [-4.47, -6.24, 17.2], [-2.96, -0.01, 17.28], [-5.95, -5.65, 17.78], [-2.98, -6.72, 7.31], [-2.99, -4.37, 7.73], [-8.96, -2.12, 7.73], [-8.96, -1.06, 9.23], [-2.98, -6.73, 9.6], [-2.99, -4.46, 9.89], [-8.96, -3.34, 11.21], [-8.96, -1.09, 11.53], [-2.99, -6.76, 11.85], [-2.99, -5.64, 13.16], [-8.96, -3.37, 13.48], [-8.96, -1.11, 13.81], [-2.99, -7.92, 15.12], [-2.99, -5.66, 15.44], [-8.96, -3.4, 15.78], [-8.94, -2.3, 17.17], [-0.03, -0.05, 17.28], [-2.96, -5.68, 17.72], [-5.95, 0.8, 31.07], [-4.74, -2.42, 30.59], [-7.18, -1.24, 28.46], [-5.96, -4.46, 27.95], [-4.9, -1.99, 25.66], [-7.67, 0.08, 25.18], [-6.14, -4.14, 22.88], [-5.35, -0.62, 22.57], [-7.56, 0.69, 19.78], [-6.0, -2.55, 19.77], [-9.44, -0.52, 31.07], [-8.23, -3.75, 30.59], [-3.19, -6.52, 28.46], [-6.46, 2.15, 27.95], [-8.39, -3.31, 25.66], [-3.69, -5.21, 25.18], [-6.6, 2.55, 22.82], [-8.84, -1.89, 22.57], [-4.18, -5.38, 19.92], [-9.09, -3.36, 19.66], [-5.46, -5.81, 31.07], [-1.26, -1.1, 30.59], [-3.69, 0.09, 28.46], [-2.48, -3.13, 27.95], [-1.42, -0.66, 25.66], [-4.19, 1.4, 25.18], [-2.66, -2.82, 22.92], [-1.9, 0.56, 22.55], [-4.38, 1.6, 19.94], [-2.91, -1.62, 19.8]], "largest_force_eV_per_A": 0.048}, "notes_on_the_results": {"warnings": ["The interface has rearranged, moving an atom of Tb in Tb by 1.2 Å. The work includes that, and another search could end elsewhere."]}, "run_times": ["structure search with the learned potential PET-MAD and D3 (138 atoms): 157 s on 16 vCPUs (AMD EPYC).", "r²SCAN+rVV10 relaxation of a slab in our DFT code, 3 runs (30 to 138 atoms): 39 to 390 s each on 16 vCPUs (AMD EPYC, Intel Xeon).", "r²SCAN+rVV10 single point of a slab in our DFT code, 3 runs (30 to 138 atoms): 34 to 308 s each on 16 vCPUs (AMD EPYC)."]}